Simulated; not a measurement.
{"series": "Oxygen vacancies in amorphous In–Ga–Zn oxide (In:Ga:Zn = 3:2:1)", "what_changes": "the site, named by the metals about the O that was taken out", "about": "These values are gathered from the members' own records, and the series may have further members that aren't given here. A pair of members is compared in the methods that have both. The methods disagree on it if two put it in opposite orders, each by more than any stated margin, and it's otherwise too close to tell if one is within that margin. Signs are counted likewise. A percentage is null where the mean size is within the margin. Agreement between methods doesn't show that they're right.", "quantities": [{"quantity": "the level (+2/0) from the conduction edge, in eV", "methods_and_checks": ["Plane-wave PAW DFT, in periodic amorphous cells of about 72 metal atoms that a learned potential quenched and r²SCAN relaxed. r²SCAN found the structures, and the hybrids are single points there. DD-PBE0 has 1/ε∞ of exact exchange, and HISS is a double range-separated hybrid. \"HSE06, relaxed\" is no single point, but has each structure converged again in HSE06. At each charge DFT relaxed starting structures about the site, and for a full shell that stayed there a learned potential proposed more. The lowest form at the site was taken, which needn't be the lowest in the cell. Where hops were searched, it then settled, step by step, into any lower minimum that it reaches with its electrons kept, either over less than 0.2 eV or, if that minimum is no hop away, by a way no higher than its lowest hop. Values are for the settled form unless they say otherwise. A vacancy lies at that O site of the perfect film which is left over when all O are matched to those by the least movement, so it can move while trapped electrons stay on some of the same metals. An ionised one often settles at another site, and its main level then includes that move. Annealing, which wasn't done, would let an ionised one find lower sites and the glass close up further about it, and so raise its levels. A formation energy has the Fermi level at the conduction edge, counts O from ½O₂ and H from ½H₂ at rest, and has Kumagai and Oba's correction for a charge's images. A level (q/q′) is the Fermi level at which those charges tie. Levels are counted from the same method's conduction edge in the perfect cell, with its atoms at rest, so a negative one is in the gap and a positive one in the band. A site that has no such form, as one that traps nothing, has no value. From each method's conduction edge, 29 levels lay on average 0.57 eV higher in r²SCAN than in the RPA with G₀W₀'s edge, and 0.40 higher in HSE06 (19 and 14% of G₀W₀'s gap). DD-PBE0's and HISS's differed from the RPA's by 2 and 5% of it (root mean squares), though their gaps are 17% wider. In a larger sample r²SCAN's offset from the RPA was about 60% greater in Ga₂O₃ than in In-rich films, and HSE06's 35% (from seven and eight levels), so both probably understate a fall in levels with Ga. Shallow forms may ionise in a larger cell, and are commonest in films with little Ga. We found no measured thermodynamic level or formation energy of this defect in an amorphous film, so those and their trends with composition are unchecked. In crystalline ZnO, each method makes the vacancy deep, with no stable +1 charge, as is observed. Its filled level's depth there was 32% (1.0 eV) less than its absorption peak's energy in HSE06, which misses our bar of 0.8 eV, and 9 to 11% less in DD-PBE0 and HISS. With no bar set, 53 neutral vacancies' filled levels in amorphous InGaZnO₄ were compared with the mean optical depths of states in two sorts of transistor, which were put down to vacancies only by comparison with DFT. On average HSE06's were 17 and 31% too shallow, DD-PBE0's 36 and 13% too deep, and HISS's within 15%. HSE06's gap of amorphous InGaZnO₄ is 21% under measured ones, and DD-PBE0's and HISS's are 8 to 9% over."], "members": [{"member": "cell 1, site 154 (In3Ga)", "r²SCAN": 0.62, "HSE06": 0.4, "DD-PBE0": 0.02, "HISS": 0.03}, {"member": "cell 1, site 157 (In2GaZn)", "r²SCAN": 0.17, "HSE06": 0.0, "HISS": -0.29, "HSE06, relaxed": -0.04}, {"member": "cell 1, site 159 (In2Ga2)", "r²SCAN": 0.44, "HSE06": 0.37, "DD-PBE0": 0.03, "HISS": 0.23}, {"member": "cell 1, site 94 (In2Ga)", "r²SCAN": 0.16, "HSE06": 0.02, "DD-PBE0": -0.33, "HISS": -0.19, "HSE06, relaxed": -0.02}, {"member": "cell 2, site 109 (In3Ga)", "note": "Its trapped form is shallow in r²SCAN.", "r²SCAN": 0.59, "HSE06": 0.33, "DD-PBE0": -0.03, "HISS": 0.03, "HSE06, relaxed": 0.28}, {"member": "cell 2, site 113 (In2Ga2)", "r²SCAN": 0.44, "HSE06": 0.27, "DD-PBE0": -0.08, "HISS": 0.03, "HSE06, relaxed": 0.23}, {"member": "cell 2, site 170 (In2Ga)", "note": "Its trapped form is shallow in r²SCAN.", "DD-PBE0": -0.02, "HISS": 0.0, "HSE06, relaxed": 0.28}, {"member": "cell 2, site 82 (In2Zn)", "r²SCAN": 0.21, "HSE06": 0.05, "DD-PBE0": -0.31, "HISS": -0.23, "HSE06, relaxed": 0.01}, {"member": "cell 3, site 118 (In2Ga2)", "r²SCAN": 1.06, "HSE06": 0.86, "DD-PBE0": 0.5, "HISS": 0.56, "HSE06, relaxed": 0.81}, {"member": "cell 3, site 121 (InGa2)", "r²SCAN": 0.91, "HSE06": 0.71, "HSE06, relaxed": 0.67}, {"member": "cell 3, site 129 (InGaZn2)", "r²SCAN": 0.5, "HSE06": 0.3, "DD-PBE0": -0.07, "HISS": -0.13, "HSE06, relaxed": 0.26}, {"member": "cell 3, site 141 (In2GaZn)", "r²SCAN": 0.54, "DD-PBE0": 0.03, "HISS": 0.1}, {"member": "cell 4, site 122 (In3Ga)", "note": "Its trapped form is shallow in r²SCAN.", "r²SCAN": 0.24, "HSE06": 0.08, "DD-PBE0": -0.27, "HISS": -0.19, "HSE06, relaxed": 0.02}, {"member": "cell 4, site 166 (In3Ga)", "r²SCAN": 0.46, "HSE06": 0.22, "DD-PBE0": -0.15, "HISS": -0.13, "HSE06, relaxed": 0.17}, {"member": "cell 4, site 167 (In2GaZn)", "r²SCAN": 0.63, "HSE06": 0.42, "DD-PBE0": 0.05, "HISS": 0.05, "HSE06, relaxed": 0.4}, {"member": "cell 4, site 78 (InGa2Zn)", "r²SCAN": 0.46, "HSE06": 0.29, "DD-PBE0": -0.07, "HISS": -0.01}, {"member": "cell 5, site 109 (InGa2Zn)", "r²SCAN": -0.08, "HSE06": -0.21, "DD-PBE0": -0.57, "HISS": -0.48, "HSE06, relaxed": -0.25}, {"member": "cell 5, site 110 (InGaZn)", "note": "Its trapped form is shallow in r²SCAN.", "r²SCAN": 0.28, "HSE06": 0.12, "DD-PBE0": -0.22, "HISS": -0.14, "HSE06, relaxed": 0.08}, {"member": "cell 5, site 117 (In2GaZn)", "r²SCAN": 0.95, "HISS": 0.3, "HSE06, relaxed": 0.65}, {"member": "cell 5, site 73 (In2Ga)", "r²SCAN": 0.6, "HSE06": 0.47, "DD-PBE0": 0.13, "HISS": 0.25, "HSE06, relaxed": 0.44}, {"member": "cell 6, site 108 (InGa2)", "r²SCAN": 1.1, "HSE06": 0.95, "DD-PBE0": 0.58, "HISS": 0.64, "HSE06, relaxed": 0.88}, {"member": "cell 6, site 118 (GaZn3)", "r²SCAN": 0.65, "HSE06": 0.5, "DD-PBE0": 0.14, "HISS": 0.19, "HSE06, relaxed": 0.44}, {"member": "cell 6, site 150 (InGaZn)", "r²SCAN": 0.2, "HSE06": 0.02, "HSE06, relaxed": -0.02}, {"member": "cell 6, site 85 (In3)", "HSE06": 0.63, "DD-PBE0": 0.27, "HISS": 0.38, "HSE06, relaxed": 0.58}, {"member": "cell 7, site 111 (In2Ga)", "r²SCAN": 0.81, "HSE06": 0.59, "DD-PBE0": 0.24, "HISS": 0.29}, {"member": "cell 7, site 76 (In3)", "r²SCAN": 0.16, "HSE06": -0.01, "DD-PBE0": -0.37, "HISS": -0.31, "HSE06, relaxed": -0.04}, {"member": "cell 7, site 78 (InGaZn)", "r²SCAN": 0.03, "HSE06": -0.2, "DD-PBE0": -0.57, "HISS": -0.61, "HSE06, relaxed": -0.24}, {"member": "cell 7, site 80 (In2Ga2)", "r²SCAN": 0.22, "HSE06": 0.04, "DD-PBE0": -0.33, "HSE06, relaxed": 0.0}, {"member": "cell 8, site 107 (InGaZn2)", "r²SCAN": 0.2, "HSE06": 0.02, "HISS": -0.27, "HSE06, relaxed": -0.01}, {"member": "cell 8, site 126 (InGa2)", "r²SCAN": 0.44, "DD-PBE0": -0.03, "HISS": 0.14, "HSE06, relaxed": 0.26}, {"member": "cell 8, site 129 (In3Zn)", "note": "Its trapped form is shallow in r²SCAN.", "r²SCAN": 1.02, "HSE06": 0.86, "DD-PBE0": 0.5, "HISS": 0.57, "HSE06, relaxed": 0.8}, {"member": "cell 8, site 85 (In4)", "r²SCAN": 0.31, "HSE06": 0.1, "DD-PBE0": -0.26, "HISS": -0.18, "HSE06, relaxed": 0.07}]}, {"quantity": "the level (+2/0) from the conduction edge once each charge has made the most downhill of its lowest few hops, if any, in eV"}, {"quantity": "the level (+2/0) from the conduction edge with both charges at the chosen site, before any settling elsewhere, in eV"}, {"quantity": "the formation energy at charge +2, in eV", "methods_and_checks": ["Plane-wave PAW DFT, in periodic amorphous cells of about 72 metal atoms that a learned potential quenched and r²SCAN relaxed. r²SCAN found the structures, and the hybrids are single points there. DD-PBE0 has 1/ε∞ of exact exchange, and HISS is a double range-separated hybrid. \"HSE06, relaxed\" is no single point, but has each structure converged again in HSE06. At each charge DFT relaxed starting structures about the site, and for a full shell that stayed there a learned potential proposed more. The lowest form at the site was taken, which needn't be the lowest in the cell. Where hops were searched, it then settled, step by step, into any lower minimum that it reaches with its electrons kept, either over less than 0.2 eV or, if that minimum is no hop away, by a way no higher than its lowest hop. Values are for the settled form unless they say otherwise. A vacancy lies at that O site of the perfect film which is left over when all O are matched to those by the least movement, so it can move while trapped electrons stay on some of the same metals. An ionised one often settles at another site, and its main level then includes that move. Annealing, which wasn't done, would let an ionised one find lower sites and the glass close up further about it, and so raise its levels. A formation energy has the Fermi level at the conduction edge, counts O from ½O₂ and H from ½H₂ at rest, and has Kumagai and Oba's correction for a charge's images. A level (q/q′) is the Fermi level at which those charges tie. Levels are counted from the same method's conduction edge in the perfect cell, with its atoms at rest, so a negative one is in the gap and a positive one in the band. A site that has no such form, as one that traps nothing, has no value. From each method's conduction edge, 29 levels lay on average 0.57 eV higher in r²SCAN than in the RPA with G₀W₀'s edge, and 0.40 higher in HSE06 (19 and 14% of G₀W₀'s gap). DD-PBE0's and HISS's differed from the RPA's by 2 and 5% of it (root mean squares), though their gaps are 17% wider. In a larger sample r²SCAN's offset from the RPA was about 60% greater in Ga₂O₃ than in In-rich films, and HSE06's 35% (from seven and eight levels), so both probably understate a fall in levels with Ga. Shallow forms may ionise in a larger cell, and are commonest in films with little Ga. We found no measured thermodynamic level or formation energy of this defect in an amorphous film, so those and their trends with composition are unchecked. In crystalline ZnO, each method makes the vacancy deep, with no stable +1 charge, as is observed. Its filled level's depth there was 32% (1.0 eV) less than its absorption peak's energy in HSE06, which misses our bar of 0.8 eV, and 9 to 11% less in DD-PBE0 and HISS. With no bar set, 53 neutral vacancies' filled levels in amorphous InGaZnO₄ were compared with the mean optical depths of states in two sorts of transistor, which were put down to vacancies only by comparison with DFT. On average HSE06's were 17 and 31% too shallow, DD-PBE0's 36 and 13% too deep, and HISS's within 15%. HSE06's gap of amorphous InGaZnO₄ is 21% under measured ones, and DD-PBE0's and HISS's are 8 to 9% over."], "members": [{"member": "cell 1, site 154 (In3Ga)", "note": "Its own metals are InGa2Zn.", "r²SCAN": 2.49, "HSE06": 2.67, "DD-PBE0": 3.45, "HISS": 3.76, "HSE06, relaxed": 2.76}, {"member": "cell 1, site 157 (In2GaZn)", "r²SCAN": 3.95, "HSE06": 4.05, "DD-PBE0": 4.8, "HISS": 5.05, "HSE06, relaxed": 4.15}, {"member": "cell 1, site 159 (In2Ga2)", "note": "Its own metals are In4.", "r²SCAN": 2.73, "HSE06": 2.64, "DD-PBE0": 3.36, "HISS": 3.3, "HSE06, relaxed": 2.74}, {"member": "cell 1, site 94 (In2Ga)", "r²SCAN": 2.73, "HSE06": 2.83, "DD-PBE0": 3.58, "HISS": 3.77, "HSE06, relaxed": 2.91}, {"member": "cell 2, site 109 (In3Ga)", "r²SCAN": 2.66, "HSE06": 2.96, "DD-PBE0": 3.74, "HISS": 4.15, "HSE06, relaxed": 3.05}, {"member": "cell 2, site 113 (In2Ga2)", "note": "Its own metals are In3Ga.", "r²SCAN": 2.58, "HSE06": 2.75, "DD-PBE0": 3.52, "HISS": 3.79, "HSE06, relaxed": 2.83}, {"member": "cell 2, site 170 (In2Ga)", "r²SCAN": 2.52, "HSE06": 2.79, "DD-PBE0": 3.58, "HISS": 4.01, "HSE06, relaxed": 2.88}, {"member": "cell 2, site 82 (In2Zn)", "r²SCAN": 2.37, "HSE06": 2.5, "DD-PBE0": 3.25, "HISS": 3.44, "HSE06, relaxed": 2.57}, {"member": "cell 3, site 118 (In2Ga2)", "note": "Its own metals are InGaZn2.", "r²SCAN": 1.81, "HSE06": 1.92, "DD-PBE0": 2.68, "HISS": 2.88, "HSE06, relaxed": 2.0}, {"member": "cell 3, site 121 (InGa2)", "r²SCAN": 1.96, "HSE06": 2.21, "DD-PBE0": 3.0, "HISS": 3.46, "HSE06, relaxed": 2.3}, {"member": "cell 3, site 129 (InGaZn2)", "note": "Its own metals are InGa2.", "r²SCAN": 2.03, "HSE06": 2.2, "DD-PBE0": 2.99, "HISS": 3.37, "HSE06, relaxed": 2.29}, {"member": "cell 3, site 141 (In2GaZn)", "note": "Its own metals are In4.", "r²SCAN": 3.02, "HSE06": 3.09, "DD-PBE0": 3.87, "HISS": 4.16, "HSE06, relaxed": 3.18}, {"member": "cell 4, site 122 (In3Ga)", "r²SCAN": 3.36, "HSE06": 3.53, "DD-PBE0": 4.31, "HISS": 4.7, "HSE06, relaxed": 3.64}, {"member": "cell 4, site 166 (In3Ga)", "note": "Its own metals are In3.", "r²SCAN": 3.02, "HSE06": 3.31, "DD-PBE0": 4.1, "HISS": 4.52, "HSE06, relaxed": 3.41}, {"member": "cell 4, site 167 (In2GaZn)", "r²SCAN": 2.66, "HSE06": 2.92, "DD-PBE0": 3.71, "HISS": 4.14, "HSE06, relaxed": 2.99}, {"member": "cell 4, site 78 (InGa2Zn)", "r²SCAN": 2.75, "HSE06": 3.01, "DD-PBE0": 3.79, "HISS": 4.17, "HSE06, relaxed": 3.1}, {"member": "cell 5, site 109 (InGa2Zn)", "r²SCAN": 3.37, "HSE06": 3.43, "DD-PBE0": 4.17, "HISS": 4.32, "HSE06, relaxed": 3.5}, {"member": "cell 5, site 110 (InGaZn)", "r²SCAN": 3.04, "HSE06": 3.16, "DD-PBE0": 3.92, "HISS": 4.13, "HSE06, relaxed": 3.21}, {"member": "cell 5, site 117 (In2GaZn)", "r²SCAN": 2.32, "HSE06": 2.65, "DD-PBE0": 3.44, "HISS": 3.95, "HSE06, relaxed": 2.7}, {"member": "cell 5, site 73 (In2Ga)", "note": "Its own metals are In3Zn.", "r²SCAN": 2.45, "HSE06": 2.51, "DD-PBE0": 3.26, "HISS": 3.45, "HSE06, relaxed": 2.56}, {"member": "cell 6, site 108 (InGa2)", "note": "Its own metals are In2Ga2.", "r²SCAN": 1.93, "HSE06": 2.1, "DD-PBE0": 2.87, "HISS": 3.16, "HSE06, relaxed": 2.24}, {"member": "cell 6, site 118 (GaZn3)", "r²SCAN": 2.72, "HSE06": 2.94, "DD-PBE0": 3.71, "HISS": 4.04, "HSE06, relaxed": 3.08}, {"member": "cell 6, site 150 (InGaZn)", "r²SCAN": 3.33, "HSE06": 3.52, "DD-PBE0": 4.3, "HISS": 4.68, "HSE06, relaxed": 3.62}, {"member": "cell 6, site 85 (In3)", "note": "Its own metals are In2Ga.", "r²SCAN": 2.11, "HSE06": 2.2, "DD-PBE0": 2.96, "HISS": 3.16, "HSE06, relaxed": 2.29}, {"member": "cell 7, site 111 (In2Ga)", "r²SCAN": 2.28, "HSE06": 2.46, "DD-PBE0": 3.2, "HISS": 3.47, "HSE06, relaxed": 2.48}, {"member": "cell 7, site 76 (In3)", "note": "Its own metals are In4.", "r²SCAN": 2.86, "HSE06": 2.9, "DD-PBE0": 3.65, "HISS": 3.85, "HSE06, relaxed": 2.97}, {"member": "cell 7, site 78 (InGaZn)", "r²SCAN": 3.7, "HSE06": 3.98, "DD-PBE0": 4.76, "HISS": 5.19, "HSE06, relaxed": 4.06}, {"member": "cell 7, site 80 (In2Ga2)", "note": "Its own metals are InGa2.", "r²SCAN": 3.48, "HSE06": 3.72, "DD-PBE0": 4.51, "HISS": 4.98, "HSE06, relaxed": 3.78}, {"member": "cell 8, site 107 (InGaZn2)", "r²SCAN": 3.61, "HSE06": 3.84, "DD-PBE0": 4.62, "HISS": 4.98, "HSE06, relaxed": 3.9}, {"member": "cell 8, site 126 (InGa2)", "r²SCAN": 3.38, "HSE06": 3.45, "DD-PBE0": 4.17, "HISS": 4.18, "HSE06, relaxed": 3.52}, {"member": "cell 8, site 129 (In3Zn)", "note": "Its own metals are In2GaZn.", "r²SCAN": 1.95, "HSE06": 2.09, "DD-PBE0": 2.86, "HISS": 3.2, "HSE06, relaxed": 2.16}, {"member": "cell 8, site 85 (In4)", "r²SCAN": 3.09, "HSE06": 3.22, "DD-PBE0": 3.99, "HISS": 4.28, "HSE06, relaxed": 3.28}], "agreement": {"margin": 0.05, "all methods": {"on_each_member's_sign": {"agree": 32, "disagree": 0}, "on_each_pair's_order": {"agree": 409, "disagree": 35, "too_close_to_tell": 52}}, "HSE06 against r²SCAN": {"on_each_member's_sign": {"agree": 32, "disagree": 0}, "on_each_pair's_order": {"agree": 446, "disagree": 10, "too_close_to_tell": 40}, "mean_difference": 0.165, "mean_absolute_difference_as_percent_of_the_mean_size": 6.2, "mean_absolute_difference_in_changes_between_members_as_percent_of_their_mean_size": 16.0}, "DD-PBE0 against r²SCAN": {"on_each_member's_sign": {"agree": 32, "disagree": 0}, "on_each_pair's_order": {"agree": 446, "disagree": 15, "too_close_to_tell": 35}, "mean_difference": 0.933, "mean_absolute_difference_as_percent_of_the_mean_size": 33.8, "mean_absolute_difference_in_changes_between_members_as_percent_of_their_mean_size": 19.0}, "HISS against r²SCAN": {"on_each_member's_sign": {"agree": 32, "disagree": 0}, "on_each_pair's_order": {"agree": 410, "disagree": 35, "too_close_to_tell": 51}, "mean_difference": 1.23, "mean_absolute_difference_as_percent_of_the_mean_size": 44.7, "mean_absolute_difference_in_changes_between_members_as_percent_of_their_mean_size": 40.4}, "HSE06, relaxed against r²SCAN": {"on_each_member's_sign": {"agree": 32, "disagree": 0}, "on_each_pair's_order": {"agree": 448, "disagree": 11, "too_close_to_tell": 37}, "mean_difference": 0.247, "mean_absolute_difference_as_percent_of_the_mean_size": 8.9, "mean_absolute_difference_in_changes_between_members_as_percent_of_their_mean_size": 16.9}}}, {"quantity": "the formation energy at charge 0, in eV", "methods_and_checks": ["Plane-wave PAW DFT, in periodic amorphous cells of about 72 metal atoms that a learned potential quenched and r²SCAN relaxed. r²SCAN found the structures, and the hybrids are single points there. DD-PBE0 has 1/ε∞ of exact exchange, and HISS is a double range-separated hybrid. \"HSE06, relaxed\" is no single point, but has each structure converged again in HSE06. At each charge DFT relaxed starting structures about the site, and for a full shell that stayed there a learned potential proposed more. The lowest form at the site was taken, which needn't be the lowest in the cell. Where hops were searched, it then settled, step by step, into any lower minimum that it reaches with its electrons kept, either over less than 0.2 eV or, if that minimum is no hop away, by a way no higher than its lowest hop. Values are for the settled form unless they say otherwise. A vacancy lies at that O site of the perfect film which is left over when all O are matched to those by the least movement, so it can move while trapped electrons stay on some of the same metals. An ionised one often settles at another site, and its main level then includes that move. Annealing, which wasn't done, would let an ionised one find lower sites and the glass close up further about it, and so raise its levels. A formation energy has the Fermi level at the conduction edge, counts O from ½O₂ and H from ½H₂ at rest, and has Kumagai and Oba's correction for a charge's images. A level (q/q′) is the Fermi level at which those charges tie. Levels are counted from the same method's conduction edge in the perfect cell, with its atoms at rest, so a negative one is in the gap and a positive one in the band. A site that has no such form, as one that traps nothing, has no value. From each method's conduction edge, 29 levels lay on average 0.57 eV higher in r²SCAN than in the RPA with G₀W₀'s edge, and 0.40 higher in HSE06 (19 and 14% of G₀W₀'s gap). DD-PBE0's and HISS's differed from the RPA's by 2 and 5% of it (root mean squares), though their gaps are 17% wider. In a larger sample r²SCAN's offset from the RPA was about 60% greater in Ga₂O₃ than in In-rich films, and HSE06's 35% (from seven and eight levels), so both probably understate a fall in levels with Ga. Shallow forms may ionise in a larger cell, and are commonest in films with little Ga. We found no measured thermodynamic level or formation energy of this defect in an amorphous film, so those and their trends with composition are unchecked. In crystalline ZnO, each method makes the vacancy deep, with no stable +1 charge, as is observed. Its filled level's depth there was 32% (1.0 eV) less than its absorption peak's energy in HSE06, which misses our bar of 0.8 eV, and 9 to 11% less in DD-PBE0 and HISS. With no bar set, 53 neutral vacancies' filled levels in amorphous InGaZnO₄ were compared with the mean optical depths of states in two sorts of transistor, which were put down to vacancies only by comparison with DFT. On average HSE06's were 17 and 31% too shallow, DD-PBE0's 36 and 13% too deep, and HISS's within 15%. HSE06's gap of amorphous InGaZnO₄ is 21% under measured ones, and DD-PBE0's and HISS's are 8 to 9% over."], "members": [{"member": "cell 1, site 154 (In3Ga)", "r²SCAN": 3.73, "HSE06": 3.46, "DD-PBE0": 3.5, "HISS": 3.81}, {"member": "cell 1, site 157 (In2GaZn)", "r²SCAN": 4.28, "HSE06": 4.05, "DD-PBE0": 4.09, "HISS": 4.47, "HSE06, relaxed": 4.07}, {"member": "cell 1, site 159 (In2Ga2)", "r²SCAN": 3.62, "HSE06": 3.38, "DD-PBE0": 3.42, "HISS": 3.76, "HSE06, relaxed": 3.37}, {"member": "cell 1, site 94 (In2Ga)", "r²SCAN": 3.05, "HSE06": 2.87, "DD-PBE0": 2.93, "HISS": 3.38, "HSE06, relaxed": 2.88}, {"member": "cell 2, site 109 (In3Ga)", "note": "Its trapped form is shallow in r²SCAN.", "r²SCAN": 3.85, "HSE06": 3.61, "DD-PBE0": 3.68, "HISS": 4.2, "HSE06, relaxed": 3.62}, {"member": "cell 2, site 113 (In2Ga2)", "r²SCAN": 3.46, "HSE06": 3.29, "DD-PBE0": 3.36, "HISS": 3.86, "HSE06, relaxed": 3.29}, {"member": "cell 2, site 170 (In2Ga)", "note": "Its trapped form is shallow in r²SCAN.", "r²SCAN": 3.61, "HSE06": 3.46, "DD-PBE0": 3.54, "HISS": 4.01, "HSE06, relaxed": 3.43}, {"member": "cell 2, site 82 (In2Zn)", "r²SCAN": 2.8, "HSE06": 2.6, "DD-PBE0": 2.64, "HISS": 2.99, "HSE06, relaxed": 2.59}, {"member": "cell 3, site 118 (In2Ga2)", "note": "Its own metals are InGaZn.", "r²SCAN": 3.92, "HSE06": 3.63, "DD-PBE0": 3.67, "HISS": 4.01, "HSE06, relaxed": 3.62}, {"member": "cell 3, site 121 (InGa2)", "r²SCAN": 3.78, "HSE06": 3.64, "DD-PBE0": 3.7, "HISS": 4.16, "HSE06, relaxed": 3.64}, {"member": "cell 3, site 129 (InGaZn2)", "r²SCAN": 3.02, "HSE06": 2.81, "DD-PBE0": 2.85, "HISS": 3.11, "HSE06, relaxed": 2.81}, {"member": "cell 3, site 141 (In2GaZn)", "r²SCAN": 4.1, "HSE06": 3.87, "DD-PBE0": 3.92, "HISS": 4.36, "HSE06, relaxed": 3.87}, {"member": "cell 4, site 122 (In3Ga)", "note": "Its trapped form is shallow in r²SCAN.", "r²SCAN": 3.84, "HSE06": 3.69, "DD-PBE0": 3.77, "HISS": 4.31, "HSE06, relaxed": 3.69}, {"member": "cell 4, site 166 (In3Ga)", "r²SCAN": 3.93, "HSE06": 3.75, "DD-PBE0": 3.8, "HISS": 4.26, "HSE06, relaxed": 3.74}, {"member": "cell 4, site 167 (In2GaZn)", "r²SCAN": 3.93, "HSE06": 3.75, "DD-PBE0": 3.81, "HISS": 4.25, "HSE06, relaxed": 3.78}, {"member": "cell 4, site 78 (InGa2Zn)", "r²SCAN": 3.66, "HSE06": 3.58, "DD-PBE0": 3.64, "HISS": 4.14}, {"member": "cell 5, site 109 (InGa2Zn)", "r²SCAN": 3.2, "HSE06": 3.0, "DD-PBE0": 3.04, "HISS": 3.36, "HSE06, relaxed": 3.0}, {"member": "cell 5, site 110 (InGaZn)", "note": "Its trapped form is shallow in r²SCAN.", "r²SCAN": 3.61, "HSE06": 3.4, "DD-PBE0": 3.47, "HISS": 3.85, "HSE06, relaxed": 3.38}, {"member": "cell 5, site 117 (In2GaZn)", "r²SCAN": 4.22, "HSE06": 4.01, "DD-PBE0": 4.08, "HISS": 4.55, "HSE06, relaxed": 4.0}, {"member": "cell 5, site 73 (In2Ga)", "r²SCAN": 3.65, "HSE06": 3.45, "DD-PBE0": 3.51, "HISS": 3.95, "HSE06, relaxed": 3.43}, {"member": "cell 6, site 108 (InGa2)", "r²SCAN": 4.12, "HSE06": 4.0, "DD-PBE0": 4.04, "HISS": 4.45, "HSE06, relaxed": 4.0}, {"member": "cell 6, site 118 (GaZn3)", "r²SCAN": 4.02, "HSE06": 3.93, "DD-PBE0": 3.99, "HISS": 4.41, "HSE06, relaxed": 3.95}, {"member": "cell 6, site 150 (InGaZn)", "r²SCAN": 3.74, "HSE06": 3.56, "DD-PBE0": 3.6, "HISS": 4.04, "HSE06, relaxed": 3.57}, {"member": "cell 6, site 85 (In3)", "r²SCAN": 3.66, "HSE06": 3.45, "DD-PBE0": 3.5, "HISS": 3.93, "HSE06, relaxed": 3.45}, {"member": "cell 7, site 111 (In2Ga)", "r²SCAN": 3.89, "HSE06": 3.63, "DD-PBE0": 3.68, "HISS": 4.05}, {"member": "cell 7, site 76 (In3)", "r²SCAN": 3.17, "HSE06": 2.88, "DD-PBE0": 2.92, "HISS": 3.24, "HSE06, relaxed": 2.89}, {"member": "cell 7, site 78 (InGaZn)", "r²SCAN": 3.75, "HSE06": 3.58, "DD-PBE0": 3.62, "HISS": 3.98, "HSE06, relaxed": 3.57}, {"member": "cell 7, site 80 (In2Ga2)", "r²SCAN": 3.92, "HSE06": 3.8, "DD-PBE0": 3.85, "HISS": 4.29, "HSE06, relaxed": 3.77}, {"member": "cell 8, site 107 (InGaZn2)", "r²SCAN": 4.02, "HSE06": 3.88, "DD-PBE0": 3.95, "HISS": 4.44, "HSE06, relaxed": 3.89}, {"member": "cell 8, site 126 (InGa2)", "r²SCAN": 4.25, "HSE06": 4.08, "DD-PBE0": 4.11, "HISS": 4.46, "HSE06, relaxed": 4.05}, {"member": "cell 8, site 129 (In3Zn)", "note": "Its trapped form is shallow in r²SCAN.", "r²SCAN": 3.98, "HSE06": 3.8, "DD-PBE0": 3.86, "HISS": 4.35, "HSE06, relaxed": 3.77}, {"member": "cell 8, site 85 (In4)", "r²SCAN": 3.71, "HSE06": 3.42, "DD-PBE0": 3.48, "HISS": 3.93, "HSE06, relaxed": 3.42}], "agreement": {"margin": 0.05, "all methods": {"on_each_member's_sign": {"agree": 32, "disagree": 0}, "on_each_pair's_order": {"agree": 388, "disagree": 20, "too_close_to_tell": 88}}, "HSE06 against r²SCAN": {"on_each_member's_sign": {"agree": 32, "disagree": 0}, "on_each_pair's_order": {"agree": 417, "disagree": 3, "too_close_to_tell": 76}, "mean_difference": -0.193, "mean_absolute_difference_as_percent_of_the_mean_size": 5.2, "mean_absolute_difference_in_changes_between_members_as_percent_of_their_mean_size": 15.6}, "DD-PBE0 against r²SCAN": {"on_each_member's_sign": {"agree": 32, "disagree": 0}, "on_each_pair's_order": {"agree": 418, "disagree": 4, "too_close_to_tell": 74}, "mean_difference": -0.14, "mean_absolute_difference_as_percent_of_the_mean_size": 3.7, "mean_absolute_difference_in_changes_between_members_as_percent_of_their_mean_size": 17.2}, "HISS against r²SCAN": {"on_each_member's_sign": {"agree": 32, "disagree": 0}, "on_each_pair's_order": {"agree": 398, "disagree": 18, "too_close_to_tell": 80}, "mean_difference": 0.277, "mean_absolute_difference_as_percent_of_the_mean_size": 7.4, "mean_absolute_difference_in_changes_between_members_as_percent_of_their_mean_size": 33.4}, "HSE06, relaxed against r²SCAN": {"on_each_member's_sign": {"agree": 29, "disagree": 0}, "on_each_pair's_order": {"agree": 351, "disagree": 2, "too_close_to_tell": 53}, "mean_difference": -0.196, "mean_absolute_difference_as_percent_of_the_mean_size": 5.2, "mean_absolute_difference_in_changes_between_members_as_percent_of_their_mean_size": 13.6}}}, {"quantity": "the barrier of the lowest hop found at charge +2 (the vacancy moves), in eV"}, {"quantity": "the barrier of the lowest hop found at charge 0 (the vacancy moves), in eV"}]}